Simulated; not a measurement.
{"formula": "CoNiSi4", "space_group": "R-3m", "property": "Bader charges", "method": {"name": "r²SCAN, with Bader's analysis of the density", "program": "our DFT code", "known_error": "In our tests on over 100 crystals, our DFT code's and VASP's mean charges of an element differed by 0.01 e in the median, and by about 0.3 e at most, in perchlorates, where our DFT code's match a calculation with all the electrons."}, "notes": ["A Bader charge is not an oxidation state: in a salt it's usually smaller, and in an alloy it also counts how the atoms share the space.", "Our own script averages the atoms' charges, and gives any maximum of the density on a bond between two like atoms of a non-metal or metalloid to those atoms.", "Electrons between the atoms, as in an electride, count as an atom's unless the density has a maximum there."], "structure": {"cell": {"a": 3.772, "c": 18.473}, "sites": [["Co", "3a", 0, 0, 0], ["Ni", "3b", 0, 0, 0.5], ["Si", "6c", 0, 0, 0.1232], ["Si", "6c", 0, 0, 0.373]], "relaxed_in": "r²SCAN", "starting_structure": "a calculated one from the Materials Project"}, "values": {"mean_charges_e": {"Co": -1.14, "Ni": -1.09, "Si": 0.56}, "mean_basin_volumes_Å3": {"Co": 13.2, "Ni": 13.5, "Si": 12.3}}, "ground_state": {"method": "r²SCAN", "program": "our DFT code", "energy_above_hull_meV_per_atom": 0, "magnetic_order": "none"}, "run_times": {"this_property": ["Our DFT code, r²SCAN single point with Bader charges (6 atoms, 1,323 k-points): 36 s on 4 vCPUs (AMD EPYC)."]}}